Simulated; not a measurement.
{"material": "amorphous La₀.₆Ba₀.₄O₁.₃ on 4H-SiC", "family": "amorphous insulators on GaN and silicon carbide", "design": {"channel": "4H-SiC", "host": "La", "guest": "Ba", "share": 0.4, "nitrogen": 0}, "what": "one periodic stack of amorphous La₀.₆Ba₀.₄O₁.₃ and 4H-SiC(0001), with two interfaces", "formula": "Ba15La22C120H24O60Si120", "method": "Quenched from the melt with the learned potential PET-MAD, and partly relaxed in r²SCAN with the channel's inner planes held. The barriers use this stack's line-up, HSE06 edges for the channel, and dielectric-dependent PBE0 edges for the vibrating glass. The channel is two mirrored halves, whose backs are capped with hydrogen and face each other across a gap.", "check_against_measurements": {"summary": "Barriers for holes were compared with 18 photoemission values from three groups, mostly of simple oxides on GaN. A change of insulator within one group's values was 0.63 eV off, against 1.03 eV for predicting no change, but among the metal oxides alone it was hardly better than predicting no change. Barriers for electrons failed the same check (1.6 eV off, no better than no change), and oxynitrides, the interface's own dipole and the other properties are unchecked.", "properties": {"barrier for holes": {"bar": "missed, with an error in a change of 0.63 eV, where 0.5 was allowed and predicting no change gives 1.03", "least_change_taken_as_resolved": "0.65 eV"}}, "failed": {"barrier for electrons": "an error in a change of 1.63 eV, against a bar of 0.50 and 1.60 for predicting no change"}}, "caveats": ["The hybrid's gaps of these glasses can miss those of real films by about 2 eV either way. Silica's is 9.9 eV against a measured 8.9 (Afanas'ev and Stesmans, 2000), and MgO's barriers on GaN are 2.3 eV for holes and 0.1 for electrons, against a measured 1.2 and 2.8 (Supardan and colleagues, 2019)."], "caution": "Some of these results are doubtful; see the notes after them.", "quench_ps": 13.8, "barriers_ev": {"electrons": -0.4, "holes": 1.773}, "r2scan_gap_at_one_k_point_ev": 1.882, "largest_force_left_ev_angstrom": 0.683, "structure_from_learned_potential": {"lattice_angstrom": [[9.228, 5.328, 0.0], [-9.228, 5.328, 0.0], [0.0, 0.0, 49.842]], "sites_fractional": [["Si", 0.9964, 0.4978, 0.5515], ["Si", 0.1676, 0.8328, 0.5511], ["Si", 0.0032, 0.0018, 0.5511], ["Si", 0.1651, 0.3329, 0.5374], ["Si", 0.3284, 0.6671, 0.5507], ["Si", 0.3359, 0.1752, 0.5503], ["Si", 0.4946, 0.4986, 0.5491], ["Si", 0.6639, 0.83, 0.5514], ["Si", 0.5027, 0.0073, 0.5524], ["Si", 0.6643, 0.3423, 0.5497], ["Si", 0.8376, 0.6714, 0.551], ["Si", 0.8365, 0.1632, 0.5507], ["C", 0.163, 0.6643, 0.5378], ["C", 0.3349, 0.004, 0.5387], ["C", 0.1664, 0.1661, 0.536], ["C", 0.3316, 0.5032, 0.536], ["C", 0.4982, 0.8354, 0.5388], ["C", 0.4983, 0.3361, 0.536], ["C", 0.6657, 0.6654, 0.5379], ["C", 0.833, 0.9968, 0.538], ["C", 0.6705, 0.1718, 0.5389], ["C", 0.8352, 0.5036, 0.5376], ["C", 0.003, 0.8366, 0.5378], ["C", 0.9973, 0.3327, 0.5367], ["Si", 0.1657, 0.6668, 0.4998], ["Si", 0.3342, 0.0006, 0.5002], ["Si", 0.1665, 0.1646, 0.498], ["Si", 0.3348, 0.5024, 0.4979], ["Si", 0.4996, 0.8345, 0.5003], ["Si", 0.5003, 0.3337, 0.4989], ["Si", 0.6672, 0.6666, 0.4998], ["Si", 0.8324, 0.9984, 0.4999], ["Si", 0.6667, 0.1669, 0.5002], ["Si", 0.8339, 0.5014, 0.4997], ["Si", 0.0001, 0.8335, 0.4999], ["Si", 0.9976, 0.3333, 0.4982], ["C", 0.1667, 0.5, 0.4868], ["C", 0.3333, 0.8333, 0.4868], ["C", 0.1667, 1.0, 0.4868], ["C", 0.3333, 0.3333, 0.4868], ["C", 0.5, 0.6667, 0.4868], ["C", 0.5, 0.1667, 0.4868], ["C", 0.6667, 0.5, 0.4868], ["C", 0.8333, 0.8333, 0.4868], ["C", 0.6667, 1.0, 0.4868], ["C", 0.8333, 0.3333, 0.4868], ["C", 0.0, 0.6667, 0.4868], ["C", 0.0, 0.1667, 0.4868], ["Si", 0.1667, 0.5, 0.4488], ["Si", 0.3333, 0.8333, 0.4488], ["Si", 0.1667, 1.0, 0.4488], ["Si", 0.3333, 0.3333, 0.4488], ["Si", 0.5, 0.6667, 0.4488], ["Si", 0.5, 0.1667, 0.4488], ["Si", 0.6667, 0.5, 0.4488], ["Si", 0.8333, 0.8333, 0.4488], ["Si", 0.6667, 1.0, 0.4488], ["Si", 0.8333, 0.3333, 0.4488], ["Si", 0.0, 0.6667, 0.4488], ["Si", 0.0, 0.1667, 0.4488], ["C", 0.1667, 0.6667, 0.4361], ["C", 0.3333, 0.0, 0.4361], ["C", 0.1667, 0.1667, 0.4361], ["C", 0.3333, 0.5, 0.4361], ["C", 0.5, 0.8333, 0.4361], ["C", 0.5, 0.3333, 0.4361], ["C", 0.6667, 0.6667, 0.4361], ["C", 0.8333, 0.0, 0.4361], ["C", 0.6667, 0.1667, 0.4361], ["C", 0.8333, 0.5, 0.4361], ["C", 0.0, 0.8333, 0.4361], ["C", 0.0, 0.3333, 0.4361], ["Si", 0.1667, 0.6667, 0.3983], ["Si", 0.3333, 0.0, 0.3983], ["Si", 0.1667, 0.1667, 0.3983], ["Si", 0.3333, 0.5, 0.3983], ["Si", 0.5, 0.8333, 0.3983], ["Si", 0.5, 0.3333, 0.3983], ["Si", 0.6667, 0.6667, 0.3983], ["Si", 0.8333, 0.0, 0.3983], ["Si", 0.6667, 0.1667, 0.3983], ["Si", 0.8333, 0.5, 0.3983], ["Si", 0.0, 0.8333, 0.3983], ["Si", 0.0, 0.3333, 0.3983], ["C", 1.0, 0.5, 0.3858], ["C", 0.1667, 0.8333, 0.3858], ["C", 0.0, 0.0, 0.3858], ["C", 0.1667, 0.3333, 0.3858], ["C", 0.3333, 0.6667, 0.3858], ["C", 0.3333, 0.1667, 0.3858], ["C", 0.5, 0.5, 0.3858], ["C", 0.6667, 0.8333, 0.3858], ["C", 0.5, 1.0, 0.3858], ["C", 0.6667, 0.3333, 0.3858], ["C", 0.8333, 0.6667, 0.3858], ["C", 0.8333, 0.1667, 0.3858], ["Si", 1.0, 0.5, 0.3478], ["Si", 0.1667, 0.8333, 0.3478], ["Si", 0.0, 0.0, 0.3478], ["Si", 0.1667, 0.3333, 0.3478], ["Si", 0.3333, 0.6667, 0.3478], ["Si", 0.3333, 0.1667, 0.3478], ["Si", 0.5, 0.5, 0.3478], ["Si", 0.6667, 0.8333, 0.3478], ["Si", 0.5, 1.0, 0.3478], ["Si", 0.6667, 0.3333, 0.3478], ["Si", 0.8333, 0.6667, 0.3478], ["Si", 0.8333, 0.1667, 0.3478], ["C", 0.1667, 0.6667, 0.3351], ["C", 0.3333, 0.0, 0.3351], ["C", 0.1667, 0.1667, 0.3351], ["C", 0.3333, 0.5, 0.3351], ["C", 0.5, 0.8333, 0.3351], ["C", 0.5, 0.3333, 0.3351], ["C", 0.6667, 0.6667, 0.3351], ["C", 0.8333, 0.0, 0.3351], ["C", 0.6667, 0.1667, 0.3351], ["C", 0.8333, 0.5, 0.3351], ["C", 0.0, 0.8333, 0.3351], ["C", 0.0, 0.3333, 0.3351], ["H", 0.1667, 0.6667, 0.3136], ["H", 0.3333, 0.0, 0.3136], ["H", 0.1667, 0.1667, 0.3136], ["H", 0.3333, 0.5, 0.3136], ["H", 0.5, 0.8333, 0.3136], ["H", 0.5, 0.3333, 0.3136], ["H", 0.6667, 0.6667, 0.3136], ["H", 0.8333, 0.0, 0.3136], ["H", 0.6667, 0.1667, 0.3136], ["H", 0.8333, 0.5, 0.3136], ["H", 0.0, 0.8333, 0.3136], ["H", 0.0, 0.3333, 0.3136], ["Si", 0.9991, 0.4984, 0.0003], ["Si", 0.1625, 0.8304, 0.0099], ["Si", 0.9987, 0.9999, 0.9984], ["Si", 0.1718, 0.3414, 0.9997], ["Si", 0.33, 0.6764, 0.9996], ["Si", 0.3276, 0.1636, 0.9993], ["Si", 0.5011, 0.4989, 0.998], ["Si", 0.6629, 0.8317, 0.9983], ["Si", 0.5005, 0.0003, 0.9994], ["Si", 0.666, 0.3307, 0.9976], ["Si", 0.8315, 0.6603, 0.9992], ["Si", 0.8378, 0.1684, 0.9988], ["C", 0.1627, 0.6639, 0.0146], ["C", 0.3319, 0.9993, 0.013], ["C", 0.1644, 0.1673, 0.0119], ["C", 0.3379, 0.5085, 0.0116], ["C", 0.5, 0.8354, 0.0125], ["C", 0.4976, 0.3299, 0.0112], ["C", 0.6669, 0.6658, 0.0115], ["C", 0.8323, 0.998, 0.0115], ["C", 0.6677, 0.1667, 0.0116], ["C", 0.8307, 0.4961, 0.0124], ["C", 0.9956, 0.8324, 0.0126], ["C", 0.002, 0.3344, 0.0128], ["Si", 0.1661, 0.665, 0.052], ["Si", 0.3343, 0.0011, 0.0514], ["Si", 0.166, 0.1672, 0.0501], ["Si", 0.3349, 0.502, 0.0499], ["Si", 0.5009, 0.8337, 0.0502], ["Si", 0.4998, 0.3331, 0.0497], ["Si", 0.6661, 0.6661, 0.0498], ["Si", 0.833, 0.9999, 0.0498], ["Si", 0.6674, 0.167, 0.0498], ["Si", 0.8318, 0.4983, 0.0502], ["Si", 0.998, 0.8332, 0.0513], ["Si", 0.9999, 0.333, 0.0503], ["C", 0.1667, 0.5, 0.063], ["C", 0.3333, 0.8333, 0.063], ["C", 0.1667, 1.0, 0.063], ["C", 0.3333, 0.3333, 0.063], ["C", 0.5, 0.6667, 0.063], ["C", 0.5, 0.1667, 0.063], ["C", 0.6667, 0.5, 0.063], ["C", 0.8333, 0.8333, 0.063], ["C", 0.6667, 1.0, 0.063], ["C", 0.8333, 0.3333, 0.063], ["C", 0.0, 0.6667, 0.063], ["C", 0.0, 0.1667, 0.063], ["Si", 0.1667, 0.5, 0.101], ["Si", 0.3333, 0.8333, 0.101], ["Si", 0.1667, 1.0, 0.101], ["Si", 0.3333, 0.3333, 0.101], ["Si", 0.5, 0.6667, 0.101], ["Si", 0.5, 0.1667, 0.101], ["Si", 0.6667, 0.5, 0.101], ["Si", 0.8333, 0.8333, 0.101], ["Si", 0.6667, 1.0, 0.101], ["Si", 0.8333, 0.3333, 0.101], ["Si", 0.0, 0.6667, 0.101], ["Si", 0.0, 0.1667, 0.101], ["C", 0.1667, 0.6667, 0.1137], ["C", 0.3333, 0.0, 0.1137], ["C", 0.1667, 0.1667, 0.1137], ["C", 0.3333, 0.5, 0.1137], ["C", 0.5, 0.8333, 0.1137], ["C", 0.5, 0.3333, 0.1137], ["C", 0.6667, 0.6667, 0.1137], ["C", 0.8333, 0.0, 0.1137], ["C", 0.6667, 0.1667, 0.1137], ["C", 0.8333, 0.5, 0.1137], ["C", 0.0, 0.8333, 0.1137], ["C", 0.0, 0.3333, 0.1137], ["Si", 0.1667, 0.6667, 0.1516], ["Si", 0.3333, 0.0, 0.1516], ["Si", 0.1667, 0.1667, 0.1516], ["Si", 0.3333, 0.5, 0.1516], ["Si", 0.5, 0.8333, 0.1516], ["Si", 0.5, 0.3333, 0.1516], ["Si", 0.6667, 0.6667, 0.1516], ["Si", 0.8333, 0.0, 0.1516], ["Si", 0.6667, 0.1667, 0.1516], ["Si", 0.8333, 0.5, 0.1516], ["Si", 0.0, 0.8333, 0.1516], ["Si", 0.0, 0.3333, 0.1516], ["C", 1.0, 0.5, 0.1641], ["C", 0.1667, 0.8333, 0.1641], ["C", 0.0, 0.0, 0.1641], ["C", 0.1667, 0.3333, 0.1641], ["C", 0.3333, 0.6667, 0.1641], ["C", 0.3333, 0.1667, 0.1641], ["C", 0.5, 0.5, 0.1641], ["C", 0.6667, 0.8333, 0.1641], ["C", 0.5, 1.0, 0.1641], ["C", 0.6667, 0.3333, 0.1641], ["C", 0.8333, 0.6667, 0.1641], ["C", 0.8333, 0.1667, 0.1641], ["Si", 1.0, 0.5, 0.2021], ["Si", 0.1667, 0.8333, 0.2021], ["Si", 0.0, 0.0, 0.2021], ["Si", 0.1667, 0.3333, 0.2021], ["Si", 0.3333, 0.6667, 0.2021], ["Si", 0.3333, 0.1667, 0.2021], ["Si", 0.5, 0.5, 0.2021], ["Si", 0.6667, 0.8333, 0.2021], ["Si", 0.5, 1.0, 0.2021], ["Si", 0.6667, 0.3333, 0.2021], ["Si", 0.8333, 0.6667, 0.2021], ["Si", 0.8333, 0.1667, 0.2021], ["C", 0.1667, 0.6667, 0.2147], ["C", 0.3333, 0.0, 0.2147], ["C", 0.1667, 0.1667, 0.2147], ["C", 0.3333, 0.5, 0.2147], ["C", 0.5, 0.8333, 0.2147], ["C", 0.5, 0.3333, 0.2147], ["C", 0.6667, 0.6667, 0.2147], ["C", 0.8333, 0.0, 0.2147], ["C", 0.6667, 0.1667, 0.2147], ["C", 0.8333, 0.5, 0.2147], ["C", 0.0, 0.8333, 0.2147], ["C", 0.0, 0.3333, 0.2147], ["H", 0.1667, 0.6667, 0.2362], ["H", 0.3333, 0.0, 0.2362], ["H", 0.1667, 0.1667, 0.2362], ["H", 0.3333, 0.5, 0.2362], ["H", 0.5, 0.8333, 0.2362], ["H", 0.5, 0.3333, 0.2362], ["H", 0.6667, 0.6667, 0.2362], ["H", 0.8333, 0.0, 0.2362], ["H", 0.6667, 0.1667, 0.2362], ["H", 0.8333, 0.5, 0.2362], ["H", 0.0, 0.8333, 0.2362], ["H", 0.0, 0.3333, 0.2362], ["La", 0.6469, 0.558, 0.61], ["O", 0.8567, 0.2257, 0.7265], ["O", 0.0027, 0.9489, 0.8474], ["O", 0.8077, 0.4298, 0.7724], ["La", 0.8112, 0.8047, 0.9357], ["Ba", 0.2299, 0.0159, 0.614], ["O", 0.987, 0.4699, 0.5838], ["O", 0.9876, 0.8558, 0.6496], ["Ba", 0.2014, 0.2495, 0.8064], ["La", 0.7414, 0.252, 0.6098], ["O", 0.5057, 0.4903, 0.9652], ["La", 0.6807, 0.37, 0.8637], ["Ba", 0.1898, 0.9578, 0.6884], ["O", 0.3667, 0.676, 0.879], ["O", 0.6575, 0.8194, 0.584], ["O", 0.4804, 0.999, 0.9674], ["O", 0.855, 0.0019, 0.9107], ["O", 0.4274, 0.4189, 0.7695], ["La", 0.6012, 0.4289, 0.7973], ["La", 0.2496, 0.898, 0.7638], ["Ba", 0.6067, 0.3217, 0.6799], ["La", 0.5466, 0.6304, 0.8591], ["O", 0.6683, 0.3309, 0.9646], ["O", 0.4873, 0.4003, 0.8406], ["La", 0.9386, 0.0534, 0.7451], ["Ba", 0.7561, 0.702, 0.6799], ["O", 0.7872, 0.003, 0.7841], ["La", 0.2328, 0.8904, 0.9487], ["O", 0.6523, 0.3619, 0.5817], ["O", 0.3724, 0.0171, 0.9149], ["O", 0.0008, 0.9862, 0.9656], ["O", 0.7889, 0.8132, 0.7255], ["La", 0.0493, 0.2035, 0.9354], ["La", 0.1325, 0.4619, 0.8785], ["O", 0.5146, 0.0214, 0.5856], ["Ba", 0.1847, 0.3696, 0.5982], ["O", 0.1085, 0.1334, 0.7081], ["La", 0.6051, 0.0118, 0.8055], ["Ba", 0.3928, 0.6008, 0.9359], ["Ba", 0.8474, 0.9554, 0.6194], ["O", 0.96, 0.5373, 0.867], ["O", 0.7678, 0.4709, 0.7162], ["Ba", 0.8623, 0.0834, 0.8635], ["O", 0.1712, 0.8237, 0.5835], ["O", 0.7492, 0.4519, 0.6375], ["O", 0.3011, 0.7635, 0.6467], ["La", 0.3226, 0.3252, 0.7266], ["O", 0.6315, 0.1381, 0.8523], ["O", 0.3078, 0.7066, 0.9684], ["O", 0.1898, 0.3578, 0.9676], ["O", 0.075, 0.3399, 0.8395], ["La", 0.8583, 0.8484, 0.8089], ["La", 0.8824, 0.6605, 0.7462], ["O", 0.0254, 0.7549, 0.9187], ["O", 0.0282, 0.022, 0.5832], ["La", 0.4692, 0.8191, 0.6142], ["O", 0.7504, 0.116, 0.6434], ["O", 0.4729, 0.4649, 0.6892], ["O", 0.6526, 0.8256, 0.9654], ["O", 0.4476, 0.8672, 0.7735], ["O", 0.0138, 0.5123, 0.9682], ["Ba", 0.5424, 0.7066, 0.7537], ["La", 0.3437, 0.5776, 0.6703], ["O", 0.4328, 0.1684, 0.7206], ["O", 0.7233, 0.6626, 0.7789], ["La", 0.6551, 0.2389, 0.7444], ["Ba", 0.6633, 0.0963, 0.9314], ["O", 0.114, 0.7981, 0.7258], ["O", 0.3295, 0.1995, 0.5819], ["O", 0.2328, 0.4979, 0.713], ["Ba", 0.9813, 0.5046, 0.8135], ["Ba", 0.3892, 0.928, 0.871], ["O", 0.8606, 0.1668, 0.5831], ["O", 0.8443, 0.6783, 0.5837], ["O", 0.6524, 0.8463, 0.8358], ["O", 0.5706, 0.6958, 0.6407], ["O", 0.8529, 0.1746, 0.9665], ["La", 0.9398, 0.7463, 0.8734], ["O", 0.2773, 0.3483, 0.9111], ["O", 0.6515, 0.336, 0.9072], ["O", 0.1088, 0.2996, 0.7623], ["La", 0.8781, 0.491, 0.9339], ["O", 0.8452, 0.6598, 0.9669], ["O", 0.4646, 0.4916, 0.5811], ["La", 0.452, 0.2974, 0.9332], ["O", 0.7867, 0.6144, 0.8348], ["O", 0.1632, 0.403, 0.6463], ["Ba", 0.034, 0.6435, 0.6234], ["O", 0.1039, 0.659, 0.774], ["O", 0.5372, 0.175, 0.7865], ["Ba", 0.9638, 0.2259, 0.6783], ["O", 0.7064, 0.6562, 0.8928], ["O", 0.0608, 0.9619, 0.7767], ["O", 0.3173, 0.6481, 0.5832], ["O", 0.3109, 0.1366, 0.9667], ["La", 0.0555, 0.4556, 0.7429], ["O", 0.96, 0.3367, 0.9107]]}, "structure_after_r2scan": {"lattice_angstrom": [[9.228, 5.328, 0.0], [-9.228, 5.328, 0.0], [0.0, 0.0, 49.842]], "sites_fractional": [["Si", 0.9961, 0.4961, 0.5512], ["Si", 0.1676, 0.8325, 0.5513], ["Si", 0.0034, 0.0008, 0.551], ["Si", 0.1657, 0.3325, 0.5383], ["Si", 0.3277, 0.6652, 0.5507], ["Si", 0.3362, 0.1738, 0.5503], ["Si", 0.4946, 0.4972, 0.5489], ["Si", 0.6638, 0.8286, 0.5515], ["Si", 0.5021, 0.0045, 0.5528], ["Si", 0.6642, 0.3402, 0.5496], ["Si", 0.8376, 0.6701, 0.5508], ["Si", 0.8375, 0.1617, 0.5505], ["C", 0.163, 0.6641, 0.5379], ["C", 0.335, 0.0029, 0.5388], ["C", 0.1667, 0.1659, 0.5361], ["C", 0.3318, 0.5025, 0.5358], ["C", 0.4981, 0.8338, 0.539], ["C", 0.4986, 0.3347, 0.5359], ["C", 0.6658, 0.6647, 0.5379], ["C", 0.8327, 0.9951, 0.538], ["C", 0.6702, 0.1699, 0.5392], ["C", 0.8346, 0.5021, 0.5375], ["C", 0.003, 0.8355, 0.5377], ["C", 0.9978, 0.3317, 0.5364], ["Si", 0.1656, 0.6667, 0.5], ["Si", 0.3343, 0.0005, 0.5004], ["Si", 0.1665, 0.1646, 0.4981], ["Si", 0.3345, 0.502, 0.4979], ["Si", 0.4994, 0.8341, 0.5004], ["Si", 0.5003, 0.3334, 0.499], ["Si", 0.6672, 0.6663, 0.4999], ["Si", 0.8324, 0.9979, 0.5], ["Si", 0.6667, 0.1665, 0.5004], ["Si", 0.834, 0.5012, 0.4998], ["Si", 0.0001, 0.8333, 0.4999], ["Si", 0.9979, 0.3332, 0.4982], ["C", 0.1667, 0.5, 0.4868], ["C", 0.3333, 0.8333, 0.4868], ["C", 0.1667, 1.0, 0.4868], ["C", 0.3333, 0.3333, 0.4868], ["C", 0.5, 0.6667, 0.4868], ["C", 0.5, 0.1667, 0.4868], ["C", 0.6667, 0.5, 0.4868], ["C", 0.8333, 0.8333, 0.4868], ["C", 0.6667, 1.0, 0.4868], ["C", 0.8333, 0.3333, 0.4868], ["C", 0.0, 0.6667, 0.4868], ["C", 0.0, 0.1667, 0.4868], ["Si", 0.1667, 0.5, 0.4488], ["Si", 0.3333, 0.8333, 0.4488], ["Si", 0.1667, 1.0, 0.4488], ["Si", 0.3333, 0.3333, 0.4488], ["Si", 0.5, 0.6667, 0.4488], ["Si", 0.5, 0.1667, 0.4488], ["Si", 0.6667, 0.5, 0.4488], ["Si", 0.8333, 0.8333, 0.4488], ["Si", 0.6667, 1.0, 0.4488], ["Si", 0.8333, 0.3333, 0.4488], ["Si", 0.0, 0.6667, 0.4488], ["Si", 0.0, 0.1667, 0.4488], ["C", 0.1667, 0.6667, 0.4361], ["C", 0.3333, 0.0, 0.4361], ["C", 0.1667, 0.1667, 0.4361], ["C", 0.3333, 0.5, 0.4361], ["C", 0.5, 0.8333, 0.4361], ["C", 0.5, 0.3333, 0.4361], ["C", 0.6667, 0.6667, 0.4361], ["C", 0.8333, 0.0, 0.4361], ["C", 0.6667, 0.1667, 0.4361], ["C", 0.8333, 0.5, 0.4361], ["C", 0.0, 0.8333, 0.4361], ["C", 0.0, 0.3333, 0.4361], ["Si", 0.1667, 0.6667, 0.3983], ["Si", 0.3333, 0.0, 0.3983], ["Si", 0.1667, 0.1667, 0.3983], ["Si", 0.3333, 0.5, 0.3983], ["Si", 0.5, 0.8333, 0.3983], ["Si", 0.5, 0.3333, 0.3983], ["Si", 0.6667, 0.6667, 0.3983], ["Si", 0.8333, 0.0, 0.3983], ["Si", 0.6667, 0.1667, 0.3983], ["Si", 0.8333, 0.5, 0.3983], ["Si", 0.0, 0.8333, 0.3983], ["Si", 0.0, 0.3333, 0.3983], ["C", 1.0, 0.5, 0.3858], ["C", 0.1667, 0.8333, 0.3858], ["C", 0.0, 0.0, 0.3858], ["C", 0.1667, 0.3333, 0.3858], ["C", 0.3333, 0.6667, 0.3858], ["C", 0.3333, 0.1667, 0.3858], ["C", 0.5, 0.5, 0.3858], ["C", 0.6667, 0.8333, 0.3858], ["C", 0.5, 1.0, 0.3858], ["C", 0.6667, 0.3333, 0.3858], ["C", 0.8333, 0.6667, 0.3858], ["C", 0.8333, 0.1667, 0.3858], ["Si", 1.0, 0.5, 0.3478], ["Si", 0.1667, 0.8333, 0.3478], ["Si", 0.0, 0.0, 0.3478], ["Si", 0.1667, 0.3333, 0.3478], ["Si", 0.3333, 0.6667, 0.3478], ["Si", 0.3333, 0.1667, 0.3478], ["Si", 0.5, 0.5, 0.3478], ["Si", 0.6667, 0.8333, 0.3478], ["Si", 0.5, 1.0, 0.3478], ["Si", 0.6667, 0.3333, 0.3478], ["Si", 0.8333, 0.6667, 0.3478], ["Si", 0.8333, 0.1667, 0.3478], ["C", 0.1667, 0.6667, 0.3351], ["C", 0.3333, 0.0, 0.3351], ["C", 0.1667, 0.1667, 0.3351], ["C", 0.3333, 0.5, 0.3351], ["C", 0.5, 0.8333, 0.3351], ["C", 0.5, 0.3333, 0.3351], ["C", 0.6667, 0.6667, 0.3351], ["C", 0.8333, 0.0, 0.3351], ["C", 0.6667, 0.1667, 0.3351], ["C", 0.8333, 0.5, 0.3351], ["C", 0.0, 0.8333, 0.3351], ["C", 0.0, 0.3333, 0.3351], ["H", 0.1667, 0.6667, 0.3136], ["H", 0.3333, 0.0, 0.3136], ["H", 0.1667, 0.1667, 0.3136], ["H", 0.3333, 0.5, 0.3136], ["H", 0.5, 0.8333, 0.3136], ["H", 0.5, 0.3333, 0.3136], ["H", 0.6667, 0.6667, 0.3136], ["H", 0.8333, 0.0, 0.3136], ["H", 0.6667, 0.1667, 0.3136], ["H", 0.8333, 0.5, 0.3136], ["H", 0.0, 0.8333, 0.3136], ["H", 0.0, 0.3333, 0.3136], ["Si", 0.9995, 0.4991, 0.0007], ["Si", 0.1628, 0.8309, 0.0102], ["Si", 0.9973, 0.9989, 0.9986], ["Si", 0.171, 0.3404, 0.9997], ["Si", 0.3313, 0.6754, 0.9999], ["Si", 0.3255, 0.1609, 0.999], ["Si", 0.5009, 0.5002, 0.9984], ["Si", 0.6631, 0.8318, 0.9981], ["Si", 0.5002, 0.0, 0.9997], ["Si", 0.6652, 0.3307, 0.9983], ["Si", 0.8308, 0.6592, 0.9998], ["Si", 0.8366, 0.1687, 0.9987], ["C", 0.1636, 0.6648, 0.0146], ["C", 0.3318, 0.9991, 0.0132], ["C", 0.1638, 0.1665, 0.0118], ["C", 0.337, 0.5072, 0.0118], ["C", 0.5006, 0.8352, 0.0126], ["C", 0.4961, 0.3295, 0.0111], ["C", 0.6667, 0.6661, 0.0117], ["C", 0.8315, 0.9984, 0.0115], ["C", 0.6672, 0.1666, 0.0118], ["C", 0.8308, 0.4956, 0.0128], ["C", 0.9958, 0.8319, 0.0127], ["C", 0.0017, 0.3342, 0.0127], ["Si", 0.1662, 0.6651, 0.0521], ["Si", 0.3343, 0.0009, 0.0516], ["Si", 0.1659, 0.1672, 0.0499], ["Si", 0.3349, 0.5019, 0.0499], ["Si", 0.5012, 0.8337, 0.0502], ["Si", 0.4991, 0.3329, 0.0496], ["Si", 0.666, 0.6661, 0.0497], ["Si", 0.8328, 0.0, 0.0496], ["Si", 0.6675, 0.1667, 0.0498], ["Si", 0.8317, 0.4979, 0.0503], ["Si", 0.9979, 0.8331, 0.0514], ["Si", 0.9997, 0.3328, 0.0502], ["C", 0.1667, 0.5, 0.063], ["C", 0.3333, 0.8333, 0.063], ["C", 0.1667, 1.0, 0.063], ["C", 0.3333, 0.3333, 0.063], ["C", 0.5, 0.6667, 0.063], ["C", 0.5, 0.1667, 0.063], ["C", 0.6667, 0.5, 0.063], ["C", 0.8333, 0.8333, 0.063], ["C", 0.6667, 1.0, 0.063], ["C", 0.8333, 0.3333, 0.063], ["C", 0.0, 0.6667, 0.063], ["C", 0.0, 0.1667, 0.063], ["Si", 0.1667, 0.5, 0.101], ["Si", 0.3333, 0.8333, 0.101], ["Si", 0.1667, 1.0, 0.101], ["Si", 0.3333, 0.3333, 0.101], ["Si", 0.5, 0.6667, 0.101], ["Si", 0.5, 0.1667, 0.101], ["Si", 0.6667, 0.5, 0.101], ["Si", 0.8333, 0.8333, 0.101], ["Si", 0.6667, 1.0, 0.101], ["Si", 0.8333, 0.3333, 0.101], ["Si", 0.0, 0.6667, 0.101], ["Si", 0.0, 0.1667, 0.101], ["C", 0.1667, 0.6667, 0.1137], ["C", 0.3333, 0.0, 0.1137], ["C", 0.1667, 0.1667, 0.1137], ["C", 0.3333, 0.5, 0.1137], ["C", 0.5, 0.8333, 0.1137], ["C", 0.5, 0.3333, 0.1137], ["C", 0.6667, 0.6667, 0.1137], ["C", 0.8333, 0.0, 0.1137], ["C", 0.6667, 0.1667, 0.1137], ["C", 0.8333, 0.5, 0.1137], ["C", 0.0, 0.8333, 0.1137], ["C", 0.0, 0.3333, 0.1137], ["Si", 0.1667, 0.6667, 0.1516], ["Si", 0.3333, 0.0, 0.1516], ["Si", 0.1667, 0.1667, 0.1516], ["Si", 0.3333, 0.5, 0.1516], ["Si", 0.5, 0.8333, 0.1516], ["Si", 0.5, 0.3333, 0.1516], ["Si", 0.6667, 0.6667, 0.1516], ["Si", 0.8333, 0.0, 0.1516], ["Si", 0.6667, 0.1667, 0.1516], ["Si", 0.8333, 0.5, 0.1516], ["Si", 0.0, 0.8333, 0.1516], ["Si", 0.0, 0.3333, 0.1516], ["C", 1.0, 0.5, 0.1641], ["C", 0.1667, 0.8333, 0.1641], ["C", 0.0, 0.0, 0.1641], ["C", 0.1667, 0.3333, 0.1641], ["C", 0.3333, 0.6667, 0.1641], ["C", 0.3333, 0.1667, 0.1641], ["C", 0.5, 0.5, 0.1641], ["C", 0.6667, 0.8333, 0.1641], ["C", 0.5, 1.0, 0.1641], ["C", 0.6667, 0.3333, 0.1641], ["C", 0.8333, 0.6667, 0.1641], ["C", 0.8333, 0.1667, 0.1641], ["Si", 1.0, 0.5, 0.2021], ["Si", 0.1667, 0.8333, 0.2021], ["Si", 0.0, 0.0, 0.2021], ["Si", 0.1667, 0.3333, 0.2021], ["Si", 0.3333, 0.6667, 0.2021], ["Si", 0.3333, 0.1667, 0.2021], ["Si", 0.5, 0.5, 0.2021], ["Si", 0.6667, 0.8333, 0.2021], ["Si", 0.5, 1.0, 0.2021], ["Si", 0.6667, 0.3333, 0.2021], ["Si", 0.8333, 0.6667, 0.2021], ["Si", 0.8333, 0.1667, 0.2021], ["C", 0.1667, 0.6667, 0.2147], ["C", 0.3333, 0.0, 0.2147], ["C", 0.1667, 0.1667, 0.2147], ["C", 0.3333, 0.5, 0.2147], ["C", 0.5, 0.8333, 0.2147], ["C", 0.5, 0.3333, 0.2147], ["C", 0.6667, 0.6667, 0.2147], ["C", 0.8333, 0.0, 0.2147], ["C", 0.6667, 0.1667, 0.2147], ["C", 0.8333, 0.5, 0.2147], ["C", 0.0, 0.8333, 0.2147], ["C", 0.0, 0.3333, 0.2147], ["H", 0.1667, 0.6667, 0.2362], ["H", 0.3333, 0.0, 0.2362], ["H", 0.1667, 0.1667, 0.2362], ["H", 0.3333, 0.5, 0.2362], ["H", 0.5, 0.8333, 0.2362], ["H", 0.5, 0.3333, 0.2362], ["H", 0.6667, 0.6667, 0.2362], ["H", 0.8333, 0.0, 0.2362], ["H", 0.6667, 0.1667, 0.2362], ["H", 0.8333, 0.5, 0.2362], ["H", 0.0, 0.8333, 0.2362], ["H", 0.0, 0.3333, 0.2362], ["La", 0.6469, 0.5511, 0.6092], ["O", 0.8537, 0.1551, 0.7286], ["O", 0.9943, 0.9015, 0.847], ["O", 0.7886, 0.3461, 0.7722], ["La", 0.8102, 0.792, 0.936], ["Ba", 0.2327, 0.0191, 0.6145], ["O", 0.9841, 0.4646, 0.5834], ["O", 0.987, 0.8433, 0.6483], ["Ba", 0.1885, 0.184, 0.8099], ["La", 0.7418, 0.245, 0.6087], ["O", 0.5064, 0.4963, 0.9654], ["La", 0.635, 0.2991, 0.8628], ["Ba", 0.1923, 0.912, 0.6885], ["O", 0.3797, 0.6322, 0.8784], ["O", 0.6574, 0.8173, 0.5842], ["O", 0.4794, 0.0001, 0.9677], ["O", 0.8534, 0.9947, 0.9115], ["O", 0.4336, 0.3649, 0.7669], ["La", 0.583, 0.3491, 0.795], ["La", 0.2435, 0.8442, 0.7667], ["Ba", 0.6111, 0.2839, 0.6767], ["La", 0.5509, 0.5834, 0.8596], ["O", 0.6666, 0.332, 0.9654], ["O", 0.4627, 0.3308, 0.839], ["La", 0.9448, 0.9926, 0.7457], ["Ba", 0.7545, 0.6726, 0.6785], ["O", 0.765, 0.9148, 0.7811], ["La", 0.2341, 0.8662, 0.9479], ["O", 0.6524, 0.3574, 0.5818], ["O", 0.3688, 0.9325, 0.9125], ["O", 0.9953, 0.9836, 0.9659], ["O", 0.7921, 0.752, 0.7268], ["La", 0.0445, 0.1943, 0.9368], ["La", 0.142, 0.4239, 0.8777], ["O", 0.5132, 0.0149, 0.5861], ["Ba", 0.185, 0.3579, 0.5976], ["O", 0.1072, 0.0817, 0.708], ["La", 0.5993, 0.9519, 0.8037], ["Ba", 0.3867, 0.595, 0.9346], ["Ba", 0.85, 0.9511, 0.6188], ["O", 0.0562, 0.5785, 0.863], ["O", 0.7753, 0.4018, 0.7151], ["Ba", 0.8481, 0.0324, 0.8628], ["O", 0.1723, 0.8266, 0.5837], ["O", 0.7506, 0.448, 0.6373], ["O", 0.2924, 0.7205, 0.6474], ["La", 0.3219, 0.2782, 0.7247], ["O", 0.6139, 0.0848, 0.8482], ["O", 0.3113, 0.7035, 0.9685], ["O", 0.1894, 0.3562, 0.9676], ["O", 0.0522, 0.2829, 0.8397], ["La", 0.8517, 0.7862, 0.8089], ["La", 0.8801, 0.5945, 0.7454], ["O", 0.012, 0.7316, 0.92], ["O", 0.03, 0.0212, 0.5831], ["La", 0.4675, 0.8053, 0.6148], ["O", 0.7357, 0.108, 0.6442], ["O", 0.4814, 0.4448, 0.6909], ["O", 0.6529, 0.825, 0.9652], ["O", 0.4231, 0.7821, 0.7795], ["O", 0.0184, 0.5178, 0.9687], ["Ba", 0.5526, 0.6528, 0.7558], ["La", 0.3383, 0.5358, 0.6701], ["O", 0.4335, 0.1273, 0.7145], ["O", 0.7268, 0.5895, 0.7804], ["La", 0.6471, 0.1751, 0.7408], ["Ba", 0.6525, 0.0673, 0.9309], ["O", 0.1153, 0.7643, 0.7277], ["O", 0.3302, 0.1976, 0.582], ["O", 0.1956, 0.4207, 0.7099], ["Ba", 0.966, 0.4568, 0.8159], ["Ba", 0.3583, 0.8497, 0.8674], ["O", 0.8632, 0.1631, 0.5829], ["O", 0.845, 0.6773, 0.5835], ["O", 0.6547, 0.7933, 0.8347], ["O", 0.5659, 0.6773, 0.6412], ["O", 0.8499, 0.1774, 0.9663], ["La", 0.9404, 0.7054, 0.8743], ["O", 0.2761, 0.3316, 0.9116], ["O", 0.6341, 0.3015, 0.907], ["O", 0.1113, 0.2388, 0.7637], ["La", 0.8721, 0.4714, 0.9353], ["O", 0.842, 0.6539, 0.9676], ["O", 0.4644, 0.4899, 0.5809], ["La", 0.4589, 0.3038, 0.9362], ["O", 0.7742, 0.5445, 0.8397], ["O", 0.1787, 0.3424, 0.6462], ["Ba", 0.0328, 0.6419, 0.6215], ["O", 0.0776, 0.6008, 0.7747], ["O", 0.4997, 0.0896, 0.7807], ["Ba", 0.972, 0.1872, 0.6799], ["O", 0.701, 0.6342, 0.8954], ["O", 0.0632, 0.9148, 0.7805], ["O", 0.315, 0.6438, 0.5833], ["O", 0.3082, 0.1308, 0.9663], ["La", 0.0428, 0.3826, 0.7458], ["O", 0.9708, 0.3415, 0.9111]]}, "definitions": "The barrier for holes is the channel's valence edge less the insulator's, and that for electrons is the insulator's conduction edge less the channel's. By our own rule, the glass's valence edge passes over one filled level for every 20 anions, which in oxides usually puts it 0.2 to 0.7 eV under the highest, and with nitrogen can put it further. Its conduction edge passes over up to as many empty levels that are spread over fewer than ten atoms.", "notes_on_the_results": {"known_limit": "Against 12 measured cases on GaN and SiC, ten of this method's conduction edges were within about 0.8 eV, as often high as low. MgO's was about 3 eV too low, and that of an oxide of Al and Ti 1.5 eV too high. So a change in the barrier for electrons between insulators was no better than predicting none. "}, "run_times": ["r²SCAN and HSE06 on the channel's crystal (8 atoms): 8 s on 16 vCPUs (Intel Xeon).", "melt, quench and vibrations of the glass with PET-MAD, 6 runs (92 atoms): 1,150 to 1,596 s each on 4 vCPUs (AMD EPYC).", "r²SCAN relaxation of the glass in the DFT code, 6 runs (92 atoms): 134 to 683 s each on 16 vCPUs (AMD EPYC, Intel Xeon).", "levels of the glass in the DFT code, once with HSE06 and twice with dielectric-dependent PBE0, 6 runs (92 atoms): 277 to 799 s each on 16 vCPUs (AMD EPYC, Intel Xeon).", "melt and quench of the insulator on the channel with PET-MAD, 10 runs (265 atoms): 785 to 1,496 s each on 16 vCPUs (AMD EPYC, Intel Xeon).", "r²SCAN relaxation of the stack in the DFT code, 10 runs (361 atoms): 229 to 478 s each on 16 vCPUs (AMD EPYC, Intel Xeon)."]}